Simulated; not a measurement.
{"property": "capture of carriers at a defect's level", "host": "diamond", "formula": "C", "space_group": "Fd-3m", "defect": "Be on a site of C next to S on a site of C", "symbol": "Be_C–S_C", "level": "(0/-1)", "series": ["Capture at the levels of Be_C–S_C in diamond", "Capture at the (0/-1) level of Be_C in diamond, alone and with a neighbouring defect", "Capture at the (0/-1) level of S_C in diamond, alone and with a neighbouring defect"], "method": "Every value is calculated by DFT, and not measured, in our plane-wave PAW DFT code. Each is under its method's name: the screened hybrid HSE06; DD-r²SCAN, which is r²SCAN with a share of 1/ε∞ = 0.173 of unscreened exact exchange; the middle-range hybrid HISS; or plain r²SCAN, whose gap is too narrow. The cell has 216 sites, on r²SCAN's lattice, with a shifted 2×2×2 k-mesh and smooth cutoffs centred on 390 eV (HSE06, DD-r²SCAN, HISS and r²SCAN). Each charge's start came from a search of many sites, shapes and spins in r²SCAN and HSE06, on an earlier build. HSE06 relaxed those starts. To find two states that a downhill path joins, one charge's structure is then given the other charge and relaxed. Each method relaxed both states at those spins, and followed each along the line through the minima, with closed shells kept unpolarised. Lower electronic states were searched for at both minima's structures, and not at the other points. The points take a looser SCF tolerance than the default, which moved a test's energy by under 0.2 meV. Where the carrier leaves its orbital on the defect, the difference of the two curves is extended as a straight line. Levels have Kumagai and Oba's correction (Phys. Rev. B 89, 195205), and count from that method's own band edges. Cross-sections follow Alkauskas, Yan and Van de Walle (Phys. Rev. B 90, 075202), on each method's anharmonic curves. All take HSE06's electron–phonon coupling with the bands within 26 meV of the edge, uncorrected for the cell's charge, and a point charge's Sommerfeld factor at HSE06's harmonic mean mass. That analysis is by our own code. There is no spin–orbit coupling, dispersion term, vibrational entropy or narrowing of the gap by vibrations.", "lab_check": {"result": "This kind missed most of the marks that were set before it was compared with measurements. Only its levels passed. The figures are HSE06's, mostly for Si, Ge and GaN, and no gate oxide or silicon nitride was checked.", "levels": "Passed in HSE06 and DD-r²SCAN, and missed in the other two. 55 of 57 were found, and missed by 0.13 eV on average (10% of the gap), and by up to 0.67. DD-r²SCAN's missed by 0.13, HISS's by 0.18 and r²SCAN's by 0.28. Differences within a host missed by 0.14 eV, which is 90% of their mean size, though those over 0.2 eV had the right sign in 93% of pairs. The only three in oxides (Ga₂O₃ and ZnO) were all about 0.4 eV too shallow (34 to 71% of their depth). HSE06's gaps of GaN and AlN are 8% too narrow, and the other hybrids' 5 to 16% too wide. Oxides' gaps may be further off.", "relaxation_energies": "Missed. 20 were too large by 0.17 eV on average (53% of the measured mean), as an offset and not a factor, and the other hybrids' were larger still. In GaN about 0.07 eV of that comes from how the measured ones are defined. Changes within a host were good to 28%, and those over 0.1 eV had the right sign in 96% of pairs. Ten phonon energies were 37% too low, largely as they leave out the ions beyond the cell.", "light": "Missed. All 16 energies were too low, by 0.45 eV on average (17%; DD-r²SCAN's missed by 12% and HISS's by 11%) and by up to 1.3 in ZnO, though changes over 0.2 eV within a host all had the right sign. Ten widths in GaN were within 11% on average, but their order was unreliable.", "cross_sections": "Missed badly. 30 of 44 got a value. The 16 that release under three times their relaxation energy were off by a median factor of 10, and by up to 10⁵. The other 14 were off by a median factor of about 6,000, and by up to 10¹⁰ or more, nearly all too low, as were all 7 at attractive centres.", "barriers": "Missed. The cross-sections' own had a value for only 11, which missed by 0.02 eV on average, or as much as their size. Of the 16 classical barriers on the curves, 8 were under 0.1 eV, and the rest were 0.12 to 2.3 eV. So a high barrier or a small cross-section here doesn't show that the real capture is slow."}, "known_error": "A random sample, of 69 levels of 25 defects, was repeated in HSE06 in a cell about twice as large, at one k-point. In gaps over 2 eV the levels moved by 0.3% of the gap on average, the relaxation energies by 1.5% of their mean and the barriers by 5% of theirs. In narrower gaps those were 1.3%, 7% and 27%, the last mostly in a few cases. Cross-sections typically moved under twofold, but at worst by over 10⁵ (in Ge). By the later, fuller set of those repeats, about one in nine distances between the minima, and one in seven Huang–Rhys factors, moved by 10% or more. Searching 26 crossings in all coordinates changed their barriers by about 20% of their mean, and lowered 5 by over 0.1 eV. In a small cell, VASP's HSE06 repeated 172 sums of the two relaxation energies to 0.3% of their mean in the wider gaps, and to 0.5% in the narrower. In one more it ended in another electronic state, and was 55% higher. A barrier that rests on an extended curve is rough. Searching 61 defects again, with three times the random moves, found a lower state at 7 of their 183 stable charges (4%).", "definitions": "Q is the mass-weighted distance along the straight line from the higher charge's minimum (x = 0) to the lower's (x = 1). A charge's relaxation energy is its energy at the other's structure above its own minimum. Its phonon energy is from the cell's curvature along Q about that minimum, and its Huang–Rhys factor counts the phonons in its relaxation. A barrier on the curves is the least classical energy at which the two states meet, with the carrier at its band's edge. Tunnelling or a crossing off the line can make a real activation energy far lower, and a repulsive centre's field adds to it. Marcus's is (released − λ)²/4λ, for the mean relaxation energy λ, where the two are within twofold. A capture is inverted if it releases more than the final charge's relaxation energy. Light's energies are vertical ones, between the level and that band's edge. They're given where they lie in the gap and both charges keep the carrier on the defect, and don't show that it glows. A width is at half height, for a Gaussian. It takes one vibration along the line for all those in the cell, and so is narrower than they would give wherever soft and stiff ones both take part. A cross-section is for direct capture by many phonons alone, into one final structure, and is the coefficient over √(3kT/m), with the density-of-states mass. It leaves out capture through excited or hydrogen-like states, other vibrations, Auger capture and light, so a real one can be far larger. The carrier is taken to be in its band, though many oxides trap holes by themselves. A host's atom between the sites, with an empty site beside it, has sometimes just swung aside by about 1 Å, with its bonds whole. A small v is a vacancy.", "notes_with_values_in_HSE06_unless_they_name_another_method": ["Some of these results are doubtful; see the notes after them."], "band_gap_eV": {"HSE06": 5.29, "DD-r²SCAN": 5.59, "HISS": 6.02, "r²SCAN": 4.36}, "level_above_valence_band_eV": {"HSE06": 5.02, "DD-r²SCAN": 5.09, "HISS": 5.51, "r²SCAN": 4.33}, "distance_between_the_minima_u½Å": {"HSE06": 0.92, "DD-r²SCAN": 0.69, "HISS": 1.07, "r²SCAN": 0.58}, "longest_move_of_an_atom_Å": {"HSE06": 0.11, "DD-r²SCAN": 0.1, "HISS": 0.12, "r²SCAN": 0.09}, "states": [{"charge": 0, "net_spin_μB": 0, "structure_in_HSE06": "One Be lies on a 4-fold site of C, with 3 C at 1.61 Å and 1 S at 1.76 Å. One S lies on a 4-fold site of C, with 3 C at 1.71 Å and 1 Be at 1.76 Å. Those two atoms are 1.76 Å apart.", "relaxation_energy_eV": {"HSE06": 0.49, "DD-r²SCAN": 0.52, "HISS": 0.69, "r²SCAN": 0.3}, "phonon_energy_meV": {"HSE06": 71, "DD-r²SCAN": 107, "HISS": 71, "r²SCAN": 92}, "Huang_Rhys_factor": {"HSE06": 7.0, "DD-r²SCAN": 4.9, "HISS": 9.6, "r²SCAN": 3.3}}, {"charge": -1, "net_spin_μB": 1, "structure_in_HSE06": "One Be lies on a 4-fold site of C, with 3 C at 1.61 to 1.62 Å and 1 S at 1.77 Å. One S lies on a 4-fold site of C, with 3 C at 1.71 to 1.75 Å and 1 Be at 1.77 Å. Those two atoms are 1.77 Å apart.", "relaxation_energy_eV": {"HSE06": 0.25, "DD-r²SCAN": 0.27, "HISS": 0.34, "r²SCAN": 0.2}, "phonon_energy_meV": {"HSE06": 56, "DD-r²SCAN": 73, "HISS": 60, "r²SCAN": 70}, "Huang_Rhys_factor": {"HSE06": 4.5, "DD-r²SCAN": 3.8, "HISS": 5.7, "r²SCAN": 2.8}}], "electron_capture": {"reaction": "Be_C–S_C(0) + e⁻ → Be_C–S_C(-1)", "centre": "neutral", "energy_released_eV": {"HSE06": 0.27, "DD-r²SCAN": 0.49, "HISS": 0.5, "r²SCAN": 0.02}, "barrier_rests_on_an_extended_curve_in": "HSE06, DD-r²SCAN and HISS", "barrier_on_the_curves_eV": {"HSE06": 0.0, "DD-r²SCAN": 0.05, "HISS": 0.02, "r²SCAN": 0.05}, "Marcus's_barrier_eV": {"HSE06": 0.01, "DD-r²SCAN": 0.01, "r²SCAN": 0.05}, "emitted_light_eV": {"DD-r²SCAN": 0.22, "HISS": 0.16}, "absorbed_light_that_frees_the_carrier_eV": {"HSE06": 0.76, "DD-r²SCAN": 1.01, "HISS": 1.19, "r²SCAN": 0.32}, "direct_multiphonon_cross_section_at_300_K_cm²": {"HSE06": 3.5e-14, "DD-r²SCAN": 1e-14, "HISS": 3.4e-14, "r²SCAN": 2.3e-15}, "its_range_among_the_hybrids_in_decades": 0.5, "in_HSE06": {"coupling_eV_per_u½Å": 0.14, "coupling_taken_at": "Be_C–S_C(-1)", "Sommerfeld_factor_at_300_K": 1.0, "coefficient_at_300_K_cm³_per_s": 5.9e-07, "cross_section_cm²": {"150 K": 5.2e-14, "450 K": 2.6e-14}, "its_activation_energy_near_300_K_eV": -0.02}}, "hole_capture": {"reaction": "Be_C–S_C(-1) + h⁺ → Be_C–S_C(0)", "centre": "attractive", "energy_released_eV": {"HSE06": 5.02, "DD-r²SCAN": 5.09, "HISS": 5.51, "r²SCAN": 4.33}, "barrier_on_the_curves_eV": {"HSE06": "over 2.5", "DD-r²SCAN": "over 2.5", "HISS": "over 2.5", "r²SCAN": "over 2.5"}, "Marcus's_barrier_eV": {"HSE06": "over 2.5", "DD-r²SCAN": "over 2.5", "r²SCAN": "over 2.5"}, "emitted_light_eV": {"HSE06": 4.53, "DD-r²SCAN": 4.57, "HISS": 4.83, "r²SCAN": 4.03}, "its_width_at_0_K_eV": {"HSE06": 0.49, "DD-r²SCAN": 0.54, "HISS": 0.56, "r²SCAN": 0.4}, "absorbed_light_that_frees_the_carrier_eV": {"HSE06": 5.28, "DD-r²SCAN": 5.37, "HISS": 5.86}, "doubts_on_the_cross_section": "In HSE06 the capture releases over three times its relaxation energy, where one vibration gives far too little, and other routes usually take over. An attractive centre often captures much faster through its hydrogen-like states.", "direct_multiphonon_cross_section_at_300_K_cm²": {"HSE06": "under 1e-24", "DD-r²SCAN": "under 1e-24", "HISS": "under 1e-24", "r²SCAN": "under 1e-24"}, "in_HSE06": {"coupling_eV_per_u½Å": 0.017, "coupling_taken_at": "Be_C–S_C(-1)", "Sommerfeld_factor_at_300_K": 16.0}}, "agreement_between_methods": {"the_level_lies": {"in the gap's upper half": "HSE06, DD-r²SCAN, HISS and r²SCAN"}, "the_lower_barrier_on_the_curves_is": {"the electron's": "HSE06, DD-r²SCAN, HISS and r²SCAN"}, "the_electron's_capture_is": {"inverted": "HSE06, DD-r²SCAN and HISS", "not inverted": "r²SCAN"}, "the_hole's_capture_is": {"inverted": "HSE06, DD-r²SCAN, HISS and r²SCAN"}, "range_of_λ_among_the_hybrids_as_percent_of_its_mean": 33}, "atoms_in_HSE06": {"orbital_that_takes_the_carrier": "By Löwdin's projections at x = 0.5 and one k-point, which can make like atoms differ, it has 27% on S1 (mostly p), 11% on C5 (mostly p), 8% on C6 (mostly p) and 8% on C4 (mostly p), and 9% on the half of the atoms that is furthest from the defect.", "bonds_and_near_distances_that_change_most_Å_from_0_to_-1": ["C5–S1 1.705 → 1.754", "C6–C7 1.541 → 1.493", "C4–C8 1.541 → 1.493", "C10–C11 1.550 → 1.566", "C9–C11 1.550 → 1.566", "C12–C13 1.535 → 1.521"], "columns": "atom | place at x = 0, in Å from the defect's middle | move to x = 1, in Å | moments at x = 0 and 1, in μB", "nearest_atoms": ["Be1 | 0.51 -0.51 0.51 | -0.01 0.01 -0.02 | 0.00 0.01", "S1 | -0.51 0.51 -0.51 | 0.02 -0.02 -0.10 | 0.00 0.31", "C1 | 1.31 -1.31 -0.63 | 0.01 -0.01 0.01 | 0.00 0.02", "C2 | -0.63 -1.31 1.31 | 0.01 0.00 -0.01 | 0.00 0.01", "C3 | 1.31 0.63 1.31 | 0.00 -0.01 -0.01 | 0.00 0.01", "C4 | -1.52 -0.42 -1.52 | -0.07 -0.05 0.02 | 0.00 0.10", "C5 | -1.52 1.52 0.42 | 0.01 -0.01 -0.04 | 0.00 0.04", "C6 | 0.42 1.52 -1.52 | 0.05 0.07 0.02 | 0.00 0.10", "C7 | 1.27 2.35 -0.54 | 0.02 0.04 0.00 | 0.00 0.03", "C8 | -2.35 -1.27 -0.54 | -0.04 -0.02 0.00 | 0.00 0.03", "C9 | -2.35 0.54 -2.35 | -0.02 -0.02 0.01 | 0.00 0.01", "C10 | -0.54 2.35 -2.35 | 0.02 0.02 0.01 | 0.00 0.01", "C11 | -1.43 1.43 -3.23 | 0.01 -0.01 0.02 | 0.00 0.01", "C12 | 2.14 3.23 -1.44 | 0.02 0.02 0.01 | 0.00 0.02", "C13 | 3.03 4.11 -0.54 | 0.01 0.01 0.00 | 0.00 0.01"]}, "curves_in_HSE06": {"columns": "x | Q in u½Å | the cell's energy in eV above its own minimum, of Be_C–S_C(0) | of Be_C–S_C(-1). Brackets mark a point that the curve leaves out, as one charge's electrons are changing their state there or before it, and a dash one that wasn't obtained.", "points": ["-2.26 | -2.07 | 2.598 | –", "-1.66 | -1.52 | 1.400 | –", "-1.09 | -1.00 | 0.602 | –", "-0.53 | -0.49 | 0.141 | (0.206)", "0.00 | 0.00 | 0.000 | (0.253)", "0.25 | 0.23 | 0.031 | 0.149", "0.50 | 0.46 | 0.124 | 0.070", "0.75 | 0.69 | 0.278 | 0.018", "1.00 | 0.92 | 0.492 | 0.000", "1.70 | 1.56 | 1.399 | 0.172", "2.28 | 2.09 | 2.482 | 0.626", "2.86 | 2.62 | 3.854 | 1.414", "3.47 | 3.18 | 5.552 | 2.608"]}, "host_crystal": {"primitive_cell_Å": ["0.0000 1.7799 -1.7799", "-1.7799 -1.7799 0.0000", "0.0000 1.7799 1.7799"], "supercell_matrix": [[-3, 0, 3], [-3, 0, -3], [-3, -6, -3]], "nearest_image_Å": 10.7, "means_over_directions_in_r²SCAN": {"optical_permittivity": 5.78, "static_permittivity": 5.78}, "masses_of_one_band_and_valley_in_HSE06": {"electron": {"density_of_states": 0.48, "harmonic_mean": 0.37}, "hole": {"density_of_states": 0.61, "harmonic_mean": 0.33}}}, "notes_on_the_results": {"notes_with_values_in_HSE06_unless_they_name_another_method": ["In HSE06, DD-r²SCAN and HISS the carrier changes its orbital on the defect between the minima. The curves keep to one orbital, so barriers beyond that change are less sure."]}, "run_times": ["HSE06 relaxation and search for lower electronic states in our DFT code, 3 runs (216 atoms): 21 to 32 s each on one H100.", "HSE06 in our DFT code: both charges' relaxations, the points of both curves, and the searches for lower electronic states (216 atoms): 184 s on one H100.", "HSE06 relaxation of the perfect supercell, and band edges in the primitive cell, in our DFT code (216 atoms): 9 s on one H200.", "HSE06 electron–phonon couplings with the band edges in our DFT code (216 atoms): 103 s on one H100.", "DD-r²SCAN in our DFT code: both charges' relaxations, the points of both curves, and the searches for lower electronic states (216 atoms): 254 s on one H100.", "DD-r²SCAN relaxation of the perfect supercell, and band edges in the primitive cell, in our DFT code (216 atoms): 15 s on one H200.", "HISS in our DFT code: both charges' relaxations, the points of both curves, and the searches for lower electronic states (216 atoms): 254 s on one H100.", "HISS relaxation of the perfect supercell, and band edges in the primitive cell, in our DFT code (216 atoms): 27 s on one H200.", "r²SCAN in our DFT code: both charges' relaxations, the points of both curves, and the searches for lower electronic states (216 atoms): 874 s on 32 vCPUs (Intel Xeon 6975P-C).", "r²SCAN relaxation of the perfect supercell, and band edges in the primitive cell, in our DFT code (216 atoms): 27 s on 32 vCPUs (Intel Xeon)."]}